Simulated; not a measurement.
{"formula": "Sr3Y2O6", "space_group": "I4/mmm", "property": "Bader charges", "method": {"name": "r²SCAN, with Bader's analysis of the density", "program": "our DFT code", "known_error": "In our tests on over 100 crystals, our DFT code's and VASP's mean charges of an element differed by 0.01 e in the median, and by about 0.3 e at most, in perchlorates, where our DFT code's match a calculation with all the electrons."}, "notes": ["A Bader charge is not an oxidation state: in a salt it's usually smaller, and in an alloy it also counts how the atoms share the space.", "Our own script averages the atoms' charges, and gives any maximum of the density on a bond between two like atoms of a non-metal or metalloid to those atoms.", "The remaining notes are on the crystal's structure and ground state.", "The gap in r²SCAN is typically 20 to 30% too narrow, by our tests."], "structure": {"cell": {"a": 4.294, "c": 20.371}, "sites": [["Sr", "2a", 0, 0, 0], ["Sr", "4e", 0, 0, 0.1824], ["Y", "4e", 0, 0, 0.4001], ["O", "4e", 0, 0, 0.2966], ["O", "8g", 0, 0.5, 0.0794]], "relaxed_in": "r²SCAN", "starting_structure": "a calculated one from the Open Quantum Materials Database"}, "values": {"mean_charges_e": {"Sr": 1.59, "Y": 2.09, "O": -1.49}, "mean_basin_volumes_Å3": {"Sr": 18.4, "Y": 13.2, "O": 17.7}}, "ground_state": {"method": "r²SCAN", "program": "our DFT code", "energy_above_hull_meV_per_atom": 179, "magnetic_order": "none"}, "run_times": {"this_property": ["Our DFT code, r²SCAN single point with Bader charges (11 atoms, 243 k-points): 9 s on 4 vCPUs (AMD EPYC)."]}}